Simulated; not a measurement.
{"formula": "Sr2Rh3Sb2", "space_group": "C2/m", "property": "Mössbauer parameters", "of": {"nucleus": "121Sb"}, "method": {"name": "r²SCAN", "program": "dft", "known_error": "In our tests its isomer shifts missed 16 measured ones by 0.5 mm/s on average, and its quadrupole couplings missed 83 measured ones of various elements, three of them Sb's, by 10% in the median."}, "notes": ["The parameters are for atoms at rest. Velocities are for the γ ray of 37.13 keV. The coupling is eQVzz, for the ground level's tabulated quadrupole moment Q of −543 mb (Stone, IAEA, INDC(NDS)-0833, 2021).", "The isomer shift is against InSb, from the density at the nucleus by a straight line that is fitted to the measured shifts of 16 sites. In our tests that line put InSb itself at +0.47 mm/s, and not at zero. How well it ranks similar crystals hasn't been tested.", "Spin–orbit coupling is left out, which can move the gradients at and beside Sb. In our tests it moved some heavy elements' by next to nothing, and Bi's in Bi₂Se₃ by over half."], "values": {"sites": {"Sb": {"isomer_shift_mm_per_s": 1.86, "quadrupole_coupling_mm_per_s": -1.66, "Vzz_1e21_V_per_m2": 3.78, "asymmetry": 0.64, "Vzz_axis": "towards a neighbouring Rh"}}}, "structure": {"cell": {"a": 11.865, "b": 4.162, "c": 7.324, "beta": 114.33}, "sites": [["Sr", "4i", 0.3722, 0, 0.2539], ["Rh", "2a", 0, 0, 0], ["Rh", "4i", 0.1575, 0, 0.4334], ["Sb", "4i", 0.3599, 0, 0.7815]], "relaxed_in": "r²SCAN", "starting_structure": "a calculated one from the Alexandria database"}, "ground_state": {"method": "r²SCAN", "program": "dft", "energy_above_hull_meV_per_atom": 118, "magnetic_order": "none"}, "notes_on_the_results": {"notes": ["By Löwdin's projections, Sb's valence shell holds 1.45 s and 3.45 p electrons, of which the p orbital along the axis of Vzz holds 1.11 electrons, and the two across it 1.17 each on average. These counts move charge from anions to cations, so they compare only between sites with like neighbours, and to about 0.03 electron. In our tests an imbalance of under 0.2 electron followed the gradient poorly. In a few test crystals an s electron was worth about −19 mm/s of shift, and a p electron +1."]}, "run_times": {"this_property": ["r²SCAN single point with electric field gradients, 2 runs (7 atoms): 21 s (1,323 k-points) and 30 s (2,400 k-points) on 16 vCPUs.", "r²SCAN single point (7 atoms, 576 k-points): 16 s on 16 vCPUs (AMD EPYC).", "Together these used 18 vCPU-minutes."]}}